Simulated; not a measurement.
{"formula": "CuAuGa2O4", "space_group": "P-6m2", "property": "point defect", "of": {"defect": "Ga on Cu's site"}, "method": {"name": "HSE06 supercell at one k-point, with the atoms held where r²SCAN left them after a search in PBEsol, and corrected for its size", "program": "VASP 6.6.1, with our DFT code for the band gap and the permittivities, and pydefect 0.10.1 for the correction"}, "notes": ["Charges from +2 to 0 were calculated, in a supercell of 96 atoms whose images lie 10.3 Å apart. There, at one mean-value k-point, away from Γ, VASP relaxed eight defect structures with PBEsol, and then, with r²SCAN, the best at each charge that the defect held. A relaxation stops, often at its first step in the second functional, once it is predicted to gain under 4 meV more in the first or 8 meV in the second, and that gain is counted. One that runs out of steps may have up to 50 meV left. The size correction (after Kumagai and Oba) uses a static permittivity of 8.1 to 12.3 by axis.", "Only the nearest neighbours are listed, so longer bonds may be left out.", "The remaining notes are on the crystal's structure and ground state.", "r²SCAN binds monovalent Cu in oxides too weakly against divalent Cu and the metal, by about 0.1 eV for each Cu atom in our test against measurement. So it makes Cu₂O unstable against CuO and Cu, though the real one is stable.", "r²SCAN puts Cu's and Ag's filled d levels too high, so such a compound's gap is typically 0.8 to 1.5 eV too narrow, and can close."], "caution": "Some of these results are doubtful; see the notes after them.", "values": {"host_band_gap_eV": 1.49, "stable_charges": [1, 0], "further_charges_may_be_stable": true, "transition_levels": [{"charges": "+1/0", "above_valence_band_eV": 0.67, "below_conduction_band_eV": 0.82}]}, "structure": {"cell": {"a": 2.986, "c": 11.879}, "sites": [["Cu", "1a", 0, 0, 0], ["Au", "1d", "1/3", "2/3", 0.5], ["Ga", "2i", "2/3", "1/3", 0.2402], ["O", "2g", 0, 0, 0.1556], ["O", "2h", "1/3", "2/3", 0.3236]], "relaxed_in": "r²SCAN", "starting_structure": "a calculated one from the Open Quantum Materials Database"}, "ground_state": {"method": "r²SCAN", "program": "our DFT code", "energy_above_hull_meV_per_atom": 77, "magnetic_order": "none"}, "notes_on_the_results": {"notes": ["VASP then ran HSE06 on three of the defect's structures and on the perfect cell, with the atoms held. Those are the states that were stable in r²SCAN or might become so, and the hybrid hasn't tested any other charge. The valence-band top is the perfect cell's highest level, moved by r²SCAN's step from its k-point to the true top, and the gap of 1.5 eV is HSE06's by our DFT code. These values leave out spin–orbit coupling, which narrows the ground state's gap by 0.09 eV.", "As the Fermi level rises through the gap, the defect's charge goes from +1 to 0. (+1/0) lies 0.67 eV above the valence-band top and 0.82 eV below the conduction-band bottom. No negative state was found to be stable in the gap.", "Counting from the valence-band top, the study from r²SCAN's energies, in the same gap, has (+2/+1) at 0.14 eV; (+1/0) at 0.72 eV.", "At a charge of +1, with one unpaired electron and 61% of the atoms' spin on two Cu and one Ga, it has 2 O at 1.93 Å, where Cu had 2 O at 1.85 Å, and lies 0.7 Å off the site. At a charge of 0, it has 2 O at 2.01 Å, where Cu had 2 O at 1.85 Å, and lies 0.7 Å off the site.", "At a charge of +2, HSE06 leaves a force of 0.8 eV/Å, net of any in the perfect cell, on an atom of a localised state that misses being stable by 0.03 eV, so that state might gain up to some tenths of an eV by relaxing.", "No run was made at a negative charge, since the search stops where PBEsol shows no level of the defect's own for more electrons, so such a state isn't ruled out."], "on_the_method": {"known_error": "This sort of defect wasn't checked systematically, but donors' levels deeper than 0.1 eV were 0.3 eV from measured ones on average, and anion vacancies' 0.5 eV."}}, "run_times": {"this_property": ["Our DFT code, r²SCAN single point (8 atoms, 128 k-points): 10 s on 4 vCPUs (Intel Xeon).", "Our DFT code, HSE06 single point with band energies (8 atoms, 243 k-points, bands at 2 k-points): 48 s on 16 vCPUs (Intel Xeon).", "Our DFT code, r²SCAN single point with band energies (8 atoms, 300 k-points, bands at 4 k-points): 9 s on 4 vCPUs (Intel Xeon).", "Our DFT code, r²SCAN DFPT Γ-point phonons, permittivity and Born charges with their ground state (8 atoms, 243 k-points, further k-points of its own for the field's response): 52 s on 16 vCPUs (Intel Xeon).", "pydefect, finite-size charge corrections, 9 runs: 2 to 4 s each on 4 vCPUs (Intel Xeon), summing to 30 s.", "Its runs, timed or not, include those on the perfect crystal, and the semilocal search for the defect's structures."]}}